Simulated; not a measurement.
{"formula": "Mg4IrCu", "space_group": "I422", "property": "Mössbauer parameters", "of": {"nucleus": "193Ir"}, "method": {"name": "r²SCAN", "program": "dft", "known_error": "These runs use's own PAW data, which differ from the ground state's."}, "notes": ["Spin–orbit coupling is left out, which can move the gradients at and beside Ir. In our tests it moved some heavy elements' by next to nothing, and Bi's in Bi₂Se₃ by over half."], "structure": {"cell": {"a": 6.331, "c": 5.376}, "sites": [["Mg", "8j", 0.1774, 0.6774, 0.25], ["Ir", "2a", 0, 0, 0], ["Cu", "2b", 0, 0, 0.5]], "relaxed_in": "r²SCAN", "starting_structure": "a guess, made by putting other elements into another crystal's structure, and relaxing or resizing it with learned potentials"}, "values": {"sites": {"Ir": {"isomer_shift_mm_per_s": 0.52, "quadrupole_splitting_mm_per_s": -3.41, "Vzz_1e21_V_per_m2": -22.1, "asymmetry": 0, "Vzz_axis": "along c (towards a neighbouring Cu)"}}}, "ground_state": {"method": "r²SCAN", "program": "dft", "energy_above_hull_meV_per_atom": 0, "magnetic_order": "none"}, "notes_on_the_results": {"notes": ["The parameters are for atoms at rest. Velocities are for the γ ray of 73 keV. The splitting has the sign of eQVzz, for the ground level's tabulated quadrupole moment Q of +751 mb (Stone, IAEA, INDC(NDS)-0833, 2021).", "By Löwdin's projections in the DFT code, Ir's d orbitals hold 8.77 electrons, and dxy + dx²−y² − (dxz + dyz)/2 − dz² is +0.12, with z along the axis of Vzz. These counts move charge from anions to cations, so they compare only between sites with like neighbours, and to about 0.03 electron. A positive imbalance makes Vzz more positive, but uneven p orbitals, which aren't counted, often outweigh it.", "The isomer shift is against Ir metal, from the density at the nucleus by a straight line that is fitted to the measured shifts of 7 sites. So few sites make the known error itself unsure, and five of them are complex ions, which we calculated in salts of our own choice."]}, "run_times": {"this_property": ["r²SCAN single point with electric field gradients (6 atoms, 16×16×16 k-mesh): 59 s on 4 vCPUs (Intel Xeon).", "r²SCAN single point with electric field gradients on a coarser k-mesh as a check (6 atoms, 12×12×12 k-mesh): 47 s on 4 vCPUs (Intel Xeon).", "r²SCAN single point (6 atoms, 768 k-points): 20 s on 4 vCPUs (AMD EPYC).", "Together these used 8.4 vCPU-minutes."]}}